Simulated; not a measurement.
{"formula": "V6O5F19", "space_group": "P1", "property": "refractive index and optical absorption", "method": {"name": "r²SCAN+U+rVV10 by independent particles, moved to HSE06's gap, without excitons, local fields, phonons or spin–orbit coupling", "program": "dft", "known_error": "We have no test on magnets, and in our tests on 54 other crystals with direct gaps over 1.2 eV, it missed the refractive index measured below the gap by 3% on average."}, "notes": ["In a magnet one shift for all transitions is crude, and those within an ion's own shell, which colour many such crystals, are missing. Local fields would lower the index and the absorption most for light polarised perpendicular to its layers. In our tests on four layered semiconductors, that index less the one within the layers was 0.2 to 0.6 too high, so a large birefringence may be half the real one, and a small one many times too small or of the wrong sign.", "The onsets share the error of HSE06's gap. In our tests on seven magnetic oxides of Ti or V, HSE06's gap was 0.9 to 2.2 eV wider than the measured one.", "The remaining notes are on the crystal's structure and ground state.", "In our tests on five chlorides and bromides, the gap in r²SCAN with a U was up to 1.5 eV too narrow. We have tested no fluoride, whose gap may be several eV too narrow.", "r²SCAN+U+rVV10 can choose the wrong magnetic order, or give one to a crystal that really has none.", "A U can give moments to a compound with one d electron that really has none, as it does the metal SrVO₃, and VO₂, whose ions really pair."], "caution": "Some of these results are doubtful; see the notes after them.", "values": {"refractive_index_at_long_wavelengths": 1.82, "electronic_permittivity": 3.29, "refractive_index_at_589_nm": 1.86, "refractive_index_at_589_nm_by_polarisation": {"at 42° from a": 1.75, "at 9° from c": 1.87, "at 40° from b": 1.95}, "birefringence_at_long_wavelengths": 0.18, "birefringence_at_589_nm": 0.195, "abbe_number": 27, "onset_of_direct_absorption_at_1_per_μm_eV": 3.6, "onset_above_band_gap_eV": 0.06, "onset_of_direct_absorption_at_10_per_μm_eV": 5.43, "direct_absorption_at_589_nm_per_μm": 0, "efficiency_of_an_ideal_solar_cell_0.5_μm_thick_by_direct_absorption_percent": 0.7}, "structure": {"cell": {"a": 5.007, "b": 5.42, "c": 13.782, "alpha": 81.55, "beta": 89.82, "gamma": 88.21}, "sites": [["V", "1a", 0, 0, 0], ["V", "1a", 0.0191, 0.6458, 0.6656], ["V", "1a", 0.4177, 0.7084, 0.3292], ["V", "1a", 0.4635, 0.4941, 0.001], ["V", "1a", 0.5025, 0.1129, 0.6732], ["V", "1a", 0.9305, 0.1926, 0.3438], ["O", "1a", 0.1703, 0.2457, 0.9712], ["O", "1a", 0.1835, 0.8944, 0.6381], ["O", "1a", 0.1774, 0.5584, 0.2975], ["O", "1a", 0.2846, 0.7458, 0.97], ["O", "1a", 0.7756, 0.9461, 0.3757], ["F", "1a", 0.0935, 0.5513, 0.7883], ["F", "1a", 0.0961, 0.239, 0.4503], ["F", "1a", 0.0969, 0.888, 0.1195], ["F", "1a", 0.2556, 0.0399, 0.3024], ["F", "1a", 0.2931, 0.4172, 0.6361], ["F", "1a", 0.3527, 0.0658, 0.7872], ["F", "1a", 0.356, 0.3914, 0.1193], ["F", "1a", 0.3556, 0.7256, 0.4523], ["F", "1a", 0.5857, 0.1072, 0.5517], ["F", "1a", 0.586, 0.4303, 0.889], ["F", "1a", 0.6045, 0.7788, 0.2228], ["F", "1a", 0.6889, 0.1206, 0.0397], ["F", "1a", 0.6999, 0.7953, 0.7069], ["F", "1a", 0.6601, 0.4334, 0.3716], ["F", "1a", 0.765, 0.6124, 0.0382], ["F", "1a", 0.7876, 0.2823, 0.7042], ["F", "1a", 0.8589, 0.6111, 0.5573], ["F", "1a", 0.8651, 0.9407, 0.89], ["F", "1a", 0.8501, 0.2766, 0.2209]], "relaxed_in": "r²SCAN+U+rVV10 (U = 1 eV on V)", "starting_structure": "a calculated one from the Materials Project"}, "ground_state": {"method": "r²SCAN+U+rVV10", "program": "dft", "energy_above_hull_meV_per_atom": 25, "magnetic_order": "antiferromagnetic"}, "notes_on_the_results": {"notes": ["Every transition is moved up by 1.63 eV, which makes the least direct gap 3.54 eV, as in HSE06. That is also its band gap.", "The transition across r²SCAN+U+rVV10's least direct gap is forbidden or nearly so: its Kane energy 2|p|²/m is under 0.01 eV. The first transition at that point whose mean Kane energy is 1 eV or more lies 2.70 eV higher.", "Some polarisation reaches 1 per μm at 3.57 eV, but from 4.22 to 4.72 eV none does, and only at 5.26 eV do they all. The first polarisation lies at 33° from b and the last at 28° from c, 86° apart. In between, the strongest absorption falls back to 0.01 per μm, at 4.30 eV.", "Up to 11 eV, the mean ε₂, smoothed by 0.1 eV, has peaks of 0.37 at 4.1 eV, 7.3 at 6.7 eV and 3.6 at 9.9 eV.", "A weaker band lies below the main absorption, and the onset at 1 per μm may be either's.", "The remaining notes are on the crystal's structure and ground state.", "The crystal's relaxation moved far from the starting structure.", "Started from a learned potential's guess instead, DFT relaxes the crystal into another form, with space group P1 and 11.94 Å³ per atom, which is 7 meV per atom lower.", "Another structure of this formula, one from the Materials Project in space group P1 too but with its atoms arranged differently, lies 10 meV per atom below the crystal."]}, "run_times": {"this_property": ["HSE06 single point with band energies (60 atoms, 12 k-points, bands at 4 k-points, spin-polarised): 4.4 min on 32 vCPUs (Intel Xeon).", "r²SCAN+U+rVV10 single point with independent-particle optics (60 atoms, 60 k-points, 30-point k-mesh for the optics, 466 bands, k·p interpolation between the k-points, spin-polarised): 10 min on 16 vCPUs (Intel Xeon).", "r²SCAN+U+rVV10 single point with independent-particle optics (60 atoms, 60 k-points, 1 k-point for the optics, 142 empty bands, spin-polarised): 14 min on 16 vCPUs (Intel Xeon).", "Together these used 8.9 vCPU-hours."]}}